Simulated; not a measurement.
{"formula": "EuAg2InS4", "space_group": "I-42m", "property": "plasma frequency and Fermi velocity", "method": {"name": "r²SCAN", "program": "The DFT code and BoltzTraP2 26.3.1", "known_error": "In our tests on 28 metals, its plasma frequencies missed the measured ones by 13% in the median and were mostly too high, most of all in the magnets Fe and FeSn, at 1.7 and 2.6 times the measured."}, "notes": ["BoltzTraP2 interpolated the bands from 726 irreducible k-points. The sums over the Fermi surface are at 300 K, without spin–orbit coupling. The plasma frequency is Drude's, unscreened. All electrons are taken to have one mean free path λ, which isn't calculated. Correlations that make electrons heavier are left out.", "These are the figures of the magnetic order that is given, and can change much with that order.", "The remaining notes are on the crystal's structure and ground state.", "r²SCAN puts Eu's filled 4f levels too high, which narrows the gap of a compound of divalent Eu or closes it, and its volume can be 5% too small.", "r²SCAN can choose the wrong magnetic order in a metal."], "caution": "The crystal's structure or ground state is in some doubt; see the notes after the results.", "values": {"plasma_frequency_eV": 2.1, "rms_fermi_velocity_1e5_m_per_s": 1.95, "resistivity_times_mean_free_path_1e-16_ohm_m2": 37.1, "lowest_plasma_frequency_eV": 0.72, "highest_plasma_frequency_eV": 2.52, "resistivity_times_mean_free_path_along_best_axis_1e-16_ohm_m2": 27.6, "resistivity_times_mean_free_path_along_worst_axis_1e-16_ohm_m2": 120, "spin_polarisation_of_current_percent": -28}, "structure": {"cell": {"a": 6.987, "c": 7.38}, "sites": [["Ag", "4d", 0, 0.5, 0.25], ["Eu", "2a", 0, 0, 0], ["In", "2b", 0, 0, 0.5], ["S", "8i", 0.202, 0.202, 0.3004]], "relaxed_in": "r²SCAN", "starting_structure": "a calculated one from the Alexandria database"}, "ground_state": {"method": "r²SCAN", "program": "dft", "energy_above_hull_meV_per_atom": 40, "magnetic_order": "ferromagnetic", "kind_of_order_is_decided_in_this_method": false}, "notes_on_the_results": {"notes": ["The plasma frequency is 2.52 eV in the ab plane and 0.72 along c, with a root mean square of 2.10.", "The resistivity times λ is 27.6 × 10⁻¹⁶ Ω m² in the ab plane and 120 along c, with a harmonic mean of 37.1.", "The mean plasma frequency is 1.26 eV for the majority spin and 1.68 eV for the minority spin, which add in squares. In these sums the two spins have 0.87 and 0.13 states per eV and atom, with root-mean-square velocities of 1.25 and 4.32 × 10⁵ m/s. With one relaxation time, the current's spin polarisation is 28%, in favour of the minority spin.", "The remaining notes are on the crystal's structure and ground state.", "The magnetic order is undecided, since the lowest states are too close to rank with confidence."]}, "run_times": {"this_property": ["r²SCAN single point with band energies, 7 runs (8 atoms, 8×8×8 k-mesh, spin-polarised): from 16 s (bands at 288 k-points) to 60 s (bands at 320 k-points) on 16 vCPUs, summing to 4.9 min.", "BoltzTraP2, band interpolation and Boltzmann transport, 4 runs (8 atoms, 6 bands): from 4 s (59 irreducible k-points) to 10 s (726 irreducible k-points) on 4 vCPUs (AMD EPYC), summing to 24 s.", "Together these used 80 vCPU-minutes."]}}